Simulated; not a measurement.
{"formula": "Sr2CaSbO6", "space_group": "C2/m", "property": "Bader charges", "method": {"name": "r²SCAN, with Bader's analysis of the density", "program": "our DFT code", "known_error": "In our tests on over 100 crystals, our DFT code's and VASP's mean charges of an element differed by 0.01 e in the median, and by about 0.3 e at most, in perchlorates, where our DFT code's match a calculation with all the electrons."}, "notes": ["A Bader charge is not an oxidation state: in a salt it's usually smaller, and in an alloy it also counts how the atoms share the space.", "Our own script averages the atoms' charges, and gives any maximum of the density on a bond between two like atoms of a non-metal or metalloid to those atoms.", "Electrons between the atoms, as in an electride, count as an atom's unless the density has a maximum there.", "The values leave out spin–orbit coupling.", "The remaining notes are on the crystal's structure and ground state.", "r²SCAN can give a metal moments that are too large, or that the real one lacks, and can choose the wrong order."], "caution": "The crystal's structure or ground state is in some doubt; see the notes after the results.", "values": {"mean_charges_e": {"Sr": 1.64, "Ca": 1.57, "Sb": 3.06, "O": -1.32}, "mean_basin_volumes_Å3": {"Sr": 17.2, "Ca": 11.0, "Sb": 8.6, "O": 14.9}}, "structure": {"cell": {"a": 10.11, "b": 5.859, "c": 5.907, "beta": 124.85}, "sites": [["Sr", "4i", 0.2464, 0, 0.7328], ["Ca", "2a", 0, 0, 0], ["Sb", "2d", 0, 0.5, 0.5], ["O", "4i", 0.271, 0, 0.1806], ["O", "8j", 0.0508, 0.2639, 0.3218]], "relaxed_in": "r²SCAN", "starting_structure": "a calculated one from the Open Quantum Materials Database"}, "ground_state": {"method": "r²SCAN", "program": "our DFT code", "energy_above_hull_meV_per_atom": 55, "magnetic_order": "ferromagnetic"}, "notes_on_the_results": {"notes": ["The remaining notes are on the crystal's structure and ground state.", "Another structure of this formula, one from the Materials Project in space group P2_1/c, lies 10 meV per atom below the crystal.", "The crystal's carriers and moments are those of holes in its anions' p bands. A functional without exact exchange spreads such holes too far, and so can a hybrid on the same symmetric structure. A real crystal would probably trap them, on single anions or in bonds between two, and not be a magnetic metal."]}, "run_times": {"this_property": ["Our DFT code, r²SCAN single point with Bader charges (10 atoms, 576 k-points, spin-polarised): 69 s on 16 vCPUs (Intel Xeon)."]}}